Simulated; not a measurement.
{"what": "Modifying a surface, as before an etch: H replaced by I, on Ge(100)-(2×1), with one H on each dimer atom", "coverage": "4 exchanges in the cell, which is 3.1 per nm², or 1/2 for each (1×1) cell of the unreconstructed face", "series": "The coverage changes, through 1, 2, 4, 6 and 8 in the cell.", "method": "Plane-wave PAW DFT in our DFT code, with a smooth cutoff centred on 570 eV, a Γ-centred 3×3 mesh, a dipole correction, and Gaussian smearing of 0.02 eV, extrapolated to zero. Slabs and gases were relaxed in r²SCAN+rVV10. RPBE, rev-vdW-DF2 and HSE06 are single points on the r²SCAN+rVV10 structures and lattice, and of those only rev-vdW-DF2 has dispersion. The cell keeps the untreated lattice, so a modified layer can be strained. Energies have no zero-point, thermal or spin–orbit terms, and none is a barrier. Each slab's energy had a search for lower electronic states, spin-polarised ones included (a lighter one in HSE06). Each gas is the lowest of a few shapes, in each functional's own lowest spin, which needn't be the measured ground state.", "starting_surface": "Ge₅₆H₂₄, over 128.0 Å². The slab was cut from the bulk crystal, with 7 atomic layers and an H-capped back. The lowest 2 layers and their H are held.", "search": "Basin hopping with short anneals, on the learned potentials PET-MAD-XS and PET-MAD-S (1.6), which have no spin, tried 7,578 structures, with the added atoms on the surface, in its bonds and beneath it. The lowest structures on like materials and with other added elements were also tried here, first on a learned potential. The surface's own atoms could move, but none was added or lost beyond the exchange, which fixes only the net composition. A structure didn't count if a molecule had come off (but for a hydride that hydrogen bonds hold), if two like added atoms had bonded, if one lay among the held atoms, or if it stood over 6 Å above the starting top. DFT calculated 16 of them and relaxed 13, with PET-MAD-S choosing the optimiser's steps. The lowest in this cell needn't be the real surface's form, nor one that it can reach.", "known_errors": "This kind's check against measurements passed for structures, and missed for energies and levels. In r²SCAN+rVV10, 25 bond lengths of adatoms on metals, Si and Ge were off by a mean 1.3% (0.03 Å), and the commonest site was right in all 30 layers, though for I on Ni(100) the lowest structure was a rebuilt one, and not the measured overlayer. It overbound H, O, Cl and I on metals by a mean 12% of the bond to the free atom (0.41 eV in 14 cases, against a mark of 8%), and by 28% in the four with a halogen. On those 14, rev-vdW-DF2 erred by 12% and RPBE by 5%. They take the lowest calculated coverage, which can be below the measured one. In r²SCAN+rVV10, eight changes of a work function, ionisation energy or electron affinity were off by a mean 38% (0.51 eV, against a mark of 25%), and 11 of 12 measured signs were right. The largest error was 87% (2.6 eV), for O on diamond, where the search found a rebuilt layer that the real surface needn't have. No binding energy was checked on a semiconductor. Against nine measured enthalpies of reactions among main-group gases, the bare electronic energies were off by a mean 2% (0.16 eV) in r²SCAN+rVV10, 8% in RPBE, 5% in rev-vdW-DF2 and 2% in HSE06. Against four of tungsten's fluorides, which also lack spin–orbit coupling, r²SCAN+rVV10 overbound by a mean 7% (0.9 eV). Removal energies haven't been checked against measurements, and aren't etch rates. They can jump by several eV between coverages, with how well the hole heals. Of about 1,600 whose remaining atoms another calculation also reached, a fifth were over 10% lower with the rest in its lowest known form. RPBE's removal energies can be far below the others'. In one test each on Si, TiN and HfO₂, relaxing the slabs in RPBE at its own volume raised them by 1, 5 and 19% (up to 0.65 eV), which closed under a fifth of that difference. A second search, twice as hard and from another seed, ended over 0.05 eV a cell above or below the first in 3 of 78 plain overlayers, and in 33 of 76 rebuilt layers. Those 33 differed by a median 3% of the mean reaction energy (0.04 eV), and four by over 10%. On the same structures and one k-point, VASP differed from our DFT code by a mean 0.7% in both 173 reaction energies (0.01 eV) and 100 removal energies (0.03 eV).", "lowest_structure_in_r²SCAN+rVV10": "The added atoms lie on the surface, and break none of its back bonds.", "reaction_energies_eV (negative is downhill)": [{"reaction": "H(surface) + HI(g) → I(surface) + H₂(g)", "mean_from_the_starting_surface": {"r²SCAN+rVV10": -1.02, "RPBE": -0.76, "rev-vdW-DF2": -1.03, "HSE06": -0.77}, "methods_on_its_sign": "they agree", "mean_from_2_to_4_in_the_cell": {"r²SCAN+rVV10": -1.01, "RPBE": -0.71, "rev-vdW-DF2": -1.01, "HSE06": -0.75}}, {"reaction": "H(surface) + 1/2 I₂(g) → I(surface) + 1/2 H₂(g)", "mean_from_the_starting_surface": {"r²SCAN+rVV10": -1.07, "RPBE": -0.79, "rev-vdW-DF2": -1.04, "HSE06": -0.85}, "methods_on_its_sign": "they agree"}], "taking_off_an_atom": {"about": "The energy to take one atom of the surface into the gas, alone or with ligands from within 5 Å. PET-MAD-S ranked up to 12 unlike atoms that have enough within that reach, mostly with only their own and the nearest others, and DFT relaxed what the easiest of those left behind. That had no further search, so each value is an upper bound on its reaction's energy in this cell. A lone atom was taken from a modified site. Bonds and moves are net changes, since a like atom can drop into the hole. Only these products were tried.", "from_this_surface": [{"leaves_as": "GeI(g)", "its_unpaired_electrons_in_r²SCAN+rVV10": 1, "energy_eV": {"r²SCAN+rVV10": 5.23, "RPBE": 3.69, "rev-vdW-DF2": 4.49, "HSE06": 4.88}, "methods_on_the_sign": "they agree", "bonds_cut": {"Ge–Ge": 3}, "its_ligands": "It had 1 of its 1 ligand already.", "atoms_tried": 3, "largest_move_of_the_rest_Å": 1.32}, {"leaves_as": "GeI₂(g)", "its_unpaired_electrons_in_r²SCAN+rVV10": 0, "energy_eV": {"r²SCAN+rVV10": 4.49, "RPBE": 2.59, "rev-vdW-DF2": 3.54, "HSE06": 3.88}, "methods_on_the_sign": "they agree", "bonds_cut": {"Ge–I": 2, "Ge–Ge": 3, "Ge–H": 1}, "net_bonds_gained_by_the_rest": {"Ge–H": 1}, "its_ligands": "It had none of its 2 ligands, and took 2 from other atoms.", "atoms_tried": 1, "largest_move_of_the_rest_Å": 2.01}], "from_the_starting_surface": [{"leaves_as": "GeH(g)", "its_unpaired_electrons_in_r²SCAN+rVV10": 1, "energy_eV": {"r²SCAN+rVV10": 5.78, "RPBE": 4.53, "rev-vdW-DF2": 5.07, "HSE06": 5.62}, "methods_on_the_sign": "they agree", "bonds_cut": {"Ge–Ge": 3}, "its_ligands": "It had 1 of its 1 ligand already.", "atoms_tried": 3, "largest_move_of_the_rest_Å": 1.47, "with_the_rest_in_its_lowest_known_form": {"about": "Another calculation reached a lower structure of the remaining atoms, by taking GeCl off the surface with H replaced by Cl (1 in the cell). Getting there from this one may take several hops, which weren't calculated.", "energy_eV": {"r²SCAN+rVV10": 5.58, "RPBE": 4.3, "rev-vdW-DF2": 4.84, "HSE06": 5.41}}}]}, "the_modified_layer": {"about": "All in r²SCAN+rVV10, as means over each group. For the surface's own atoms, two numbers are the values before and after the modification. Bonds are judged by distance. A back bond joins two of the starting surface's atoms, other than H and terminal groups, and counts as broken once it's 25% longer or another atom has gone into it. ICOHP (more negative for a stronger covalent bond, and not a bond energy) and the bond order ICOBI come from our DFT code's own, still provisional projection, and compare only between bonds of the same elements. Bader's charges are left out where their basins are in doubt. Löwdin's depend on the projection, and show only trends.", "added_atoms": [{"atoms": "4 I, bonded to 1 Ge", "height_over_those_Å": 2.34, "Bader_charge_e": -0.34, "Löwdin_charge_e": -0.1, "I–Ge": {"length_Å": 2.543, "ICOHP_eV": -5.01, "ICOBI": 0.93}}], "lowest_and_highest_added_atom_over_the_starting_top_Å": [0.85, 0.85], "mean_distance_to_the_nearest_like_added_atom_Å": {"I": 5.33}, "the_surface's_atoms": [{"atoms": "4 Ge, bonded to 1 I of the added atoms", "rise_Å": -0.05, "Bader_charge_e": [0.31, 0.25], "change_of_Löwdin_charge_e": 0.03, "back_bonds_an_atom": {"before": 3.0, "kept": 3.0}, "kept_back_bonds": {"to": "Ge", "length_Å": [2.463, 2.469], "ICOHP_eV": [-5.08, -5.0], "ICOBI": [0.9, 0.862]}}], "broken_back_bonds_in_the_cell": 0}, "levels_eV": {"about": "The edges are the highest filled and lowest empty levels on the mesh, from the vacuum over the top face. The whole slab's are often states of its untreated back, so the upper half's take only levels with a third or more of their weight above about the starting slab's middle, and can jump by 1 eV or more as a level crosses that share. They are a thin slab's, which may be surface states, and aren't the bulk's ionisation energy or electron affinity.", "edges": {"r²SCAN+rVV10": {"before": {"whole_slab": [-4.92, -3.54], "upper_half": [-4.92, -3.54]}, "after": {"whole_slab": [-5.65, -4.25], "upper_half": [-5.65, -4.25]}}, "HSE06": {"before": {"whole_slab": [-5.09, -3.35], "upper_half": [-5.09, -3.35]}, "after": {"whole_slab": [-5.86, -4.1], "upper_half": [-5.86, -4.1]}}}, "rise_of_the_vacuum_level_over_the_held_atoms'_potential": {"r²SCAN+rVV10": 0.75, "RPBE": 0.7, "rev-vdW-DF2": 0.68, "HSE06": 0.8}}, "other_structures": {"others_that_r²SCAN+rVV10_relaxed_to_within_0.01_to_0.2_eV_a_cell": 5, "some_with_other_sites_or_bonds (which needn't be the next lowest)": [{"r²SCAN+rVV10_energy_above_this_one_eV_a_cell": 0.33, "added_atoms": "4 I bonded to 1 Ge. Broken bonds of the surface's own: 2. New ones: 2."}]}, "structure": {"about": "Relaxed in r²SCAN+rVV10, in Cartesian Å, and without its 56 deepest atoms.", "cell": [[11.313, 0.0, 0.0], [0.0, 11.313, 0.0], [0.0, 0.0, 30.0]], "added": ["I 11.15 0.17 13.56", "I 5.49 5.83 13.56", "I 5.83 11.15 13.55", "I 0.17 5.49 13.55"], "others": ["H 8.64 8.33 12.74", "H 2.99 2.67 12.74", "H 8.33 2.99 12.74", "H 2.67 8.64 12.74", "Ge 9.00 7.97 11.29", "Ge 3.35 2.31 11.29", "Ge 7.97 3.35 11.29", "Ge 2.31 9.00 11.29", "Ge 6.19 5.12 11.22", "Ge 0.54 10.78 11.22", "Ge 5.12 0.54 11.21", "Ge 10.78 6.20 11.21", "Ge 4.30 4.15 10.00", "Ge 9.96 9.81 10.00", "Ge 7.17 7.01 10.00", "Ge 1.51 1.35 10.00", "Ge 4.15 9.96 10.00", "Ge 7.01 1.51 10.00", "Ge 9.81 4.31 10.00", "Ge 1.35 7.17 10.00"]}, "run_times": ["r²SCAN+rVV10 relaxation of the starting surface in our DFT code, with other functionals' single points (80 atoms): 1,788 s on 16 vCPUs (Intel Xeon).", "r²SCAN+rVV10 relaxations of a gas in our DFT code, with other functionals' single points, 6 runs (2 to 3 atoms): 29 to 588 s each on 8 vCPUs (AMD EPYC).", "relaxations with the treatment undone, on the learned potential PET-MAD-S (1.6): 49 s on 16 vCPUs (Intel Xeon 6975P-C).", "r²SCAN+rVV10 relaxations of the surfaces that products leave behind, in our DFT code, with other functionals' single points, 2 runs (78 atoms): 6,069 to 8,204 s each on 16 vCPUs (Intel Xeon, Intel Xeon 6975P-C).", "HSE06 single points in our DFT code, from r²SCAN+rVV10's states, 2 runs (80 atoms): 100 to 163 s each on one H100.", "a look for atoms to remove, on the learned potential PET-MAD-S (1.6), 2 runs: 40 to 62 s each on 16 vCPUs (AMD EPYC 9755, Intel Xeon).", "basin hopping on the learned potentials PET-MAD-XS and PET-MAD-S (1.6), 2 runs (80 atoms): 929 to 931 s each on 16 vCPUs (AMD EPYC).", "r²SCAN+rVV10 relaxations of a coverage's candidates in our DFT code, with other functionals' single points (80 atoms): 2,133 s on 16 vCPUs (AMD EPYC).", "relaxations with a learned potential, and not DFT, 2 runs (80 atoms): 1 s each on one shared H100."]}